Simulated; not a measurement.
{"formula": "Lu2FeGa8", "space_group": "P4/mmm", "property": "plasma frequency and Fermi velocity", "method": {"name": "r²SCAN", "program": "The DFT code and BoltzTraP2 26.3.1", "known_error": "In our tests on 28 metals, its plasma frequencies missed the measured ones by 13% in the median and were mostly too high, most of all in the magnets Fe and FeSn, at 1.7 and 2.6 times the measured."}, "notes": ["BoltzTraP2 interpolated the bands from 2669 irreducible k-points. The sums over the Fermi surface are at 300 K, without spin–orbit coupling. The plasma frequency is Drude's, unscreened. All electrons are taken to have one mean free path λ, which isn't calculated. Correlations that make electrons heavier are left out.", "These are the figures of the magnetic order that is given, and can change much with that order.", "The remaining notes are on the crystal's structure and ground state.", "r²SCAN puts the magnetic metals Cr, Fe and Co too low in energy beside many of their compounds, so one that has been made can seem unstable, most of all where that element is among its competing phases.", "r²SCAN can give a metal moments that are too large, or that the real one lacks, and can choose the wrong order."], "values": {"plasma_frequency_eV": 3.76, "rms_fermi_velocity_1e5_m_per_s": 5.41, "resistivity_times_mean_free_path_1e-16_ohm_m2": 20.4, "lowest_plasma_frequency_eV": 3.7, "highest_plasma_frequency_eV": 3.79, "resistivity_times_mean_free_path_along_best_axis_1e-16_ohm_m2": 20.1, "resistivity_times_mean_free_path_along_worst_axis_1e-16_ohm_m2": 20.9}, "structure": {"cell": {"a": 4.161, "c": 10.928}, "sites": [["Lu", "2g", 0, 0, 0.3088], ["Fe", "1a", 0, 0, 0], ["Ga", "2e", 0, 0.5, 0.5], ["Ga", "2h", 0.5, 0.5, 0.307], ["Ga", "4i", 0, 0.5, 0.1196]], "relaxed_in": "r²SCAN", "starting_structure": "a calculated one from the Materials Project"}, "ground_state": {"method": "r²SCAN", "program": "dft", "energy_above_hull_meV_per_atom": 4, "magnetic_order": "antiferromagnetic"}, "notes_on_the_results": {"notes": ["The plasma frequency is 3.79 eV in the ab plane and 3.70 along c, with a root mean square of 3.76. On their own k-mesh, these sums have 0.32 states per eV and atom at the Fermi level.", "The resistivity times λ is 20.1 × 10⁻¹⁶ Ω m² in the ab plane and 20.9 along c, with a harmonic mean of 20.4."]}, "run_times": {"this_property": ["r²SCAN single point with band energies, 20 runs (22 atoms, 243 k-points, spin-polarised): from 39 s (bands at 30 k-points) to 2.8 min (bands at 320 k-points) on 16 vCPUs (AMD EPYC), summing to 36 min.", "BoltzTraP2, band interpolation and Boltzmann transport, 6 runs (22 atoms, 16 bands): from 5 s (30 irreducible k-points) to 78 s (2,669 irreducible k-points) on 4 vCPUs (Intel Xeon), summing to 2.3 min.", "Together these used 9.7 vCPU-hours."]}}